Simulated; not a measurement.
{"formula": "Mg3N2", "space_group": "Ia-3", "property": "barrier to an ion's migration", "of": {"ion": "Mg", "charge": 2, "mechanism": "vacancy", "path": "the easiest"}, "method": {"name": "r²SCAN in a supercell, on paths from nudged elastic bands in the learned potential PET-MAD", "program": "The DFT code, with UPET 0.3.1 and ASE 3.30 for the paths", "known_error": "For doubly charged ions in crystals without moments we have compared only four barriers with measurements, which plain r²SCAN missed by 0.1 to 0.3 eV, three of them too low."}, "notes": ["The barrier is the least energy, above the lowest form of one isolated vacancy, at which the hops that were found join into an endless path. The energy to make the vacancy, its binding to other defects, and zero-point motion are left out.", "The supercell has 80 atoms and repeats every 9.9 Å, with the crystal's lattice held. The vacancy is made by removing Mg²⁺, against a uniform background charge, so no polaron goes with it.", "The potential's own figures, the neighbours at the saddle and the size corrections come from structures that the learned potential PET-MAD relaxed and DFT didn't. The potential was trained on r²SCAN, and has no notion of charge.", "Each energy has its own size correction, for the strain between the defect and its periodic copies, which the potential finds in a cell of 320 atoms. By a sum over point charges, the charge's interaction with its copies makes the barrier too high by about 0.5 eV divided by the static permittivity, which wasn't calculated.", "The search follows a limited number of forms and hops, and can miss a lower path.", "Fixed settings of the search for hops, unless a run says otherwise: BFGS relaxes the defect's forms to 0.015 eV/Å or for 150 steps, whichever comes first. Each hop is first relaxed halfway along, in up to 5 of the roomiest ways past the atoms in between. Only hops that may bear on a barrier, and a few more, get a band, by one of those ways. Another way gets one only if its middle lies below that band's top, so a lower way can be missed. A band starts with 5 to 9 images between its ends, and has springs of 1 eV/Å² and the improved tangent. FIRE moves it to 0.3 eV/Å or for 25 steps, and then, with its top image climbing and looser limits for the others, to 0.04 eV/Å or for 80 steps. A band that passes a resting place is split there. A top image that hasn't settled is then moved on its own, by BFGS. A hop is given up if its ends relax to other places, if over 0.12 eV/Å is left on its top image, or if an atom jumps over 2.2 Å between images. In a larger cell BFGS relaxes each form and saddle to 0.01 eV/Å or for 110 steps, with a saddle kept from moving along its band. Any band still running 120 minutes into the search is stopped, and so is any relaxation at 180 minutes.", "Fixed settings of DFT's correction of a hop: it takes up to 10 quasi-Newton steps, which start from the potential's force constants and move no atom over 0.2 Å. They end once the next is predicted to change the energy by under 0.02 eV, or 0.06 after the last that is allowed, and that change is added. A saddle whose first forces reach 0.15 eV/Å (rms) is also tested by a step off it, if any step is left.", "The remaining notes are on the crystal's structure and ground state.", "The gap in r²SCAN is typically 20 to 30% too narrow, by our tests."], "structure": {"cell": {"a": 9.932}, "sites": [["Mg", "48e", 0.0978, 0.139, 0.6323], ["N", "8a", 0, 0, 0], ["N", "24d", 0.2808, 0, 0.25]], "relaxed_in": "r²SCAN", "starting_structure": "a calculated one from the Materials Project"}, "values": {"barrier_eV": 0.87, "path_crosses_the_crystal": "in all three directions", "hops_calculated_in_DFT": [{"between": "two Mg sites", "length_Å": 2.94, "saddle_above_the_lowest_form_eV": 0.6}, {"between": "two Mg sites", "length_Å": 2.71, "saddle_above_the_lowest_form_eV": 0.87}], "neighbours_of_the_moving_ion": {"at_the_limiting_saddle": "2 N at 1.93 Å and 4 Mg at 2.70 to 2.98 Å", "nearest_other_atom_there": "N at 2.98 Å", "nearest_N_there_had_they_not_moved": "1.68 to 1.72 Å", "nearest_N_when_it_is_on_its_lattice_site": "4 at 2.08 to 2.17 Å"}, "size_correction_in_the_barrier_eV": 0.0, "by_the_learned_potential_alone": {"barrier_eV": 0.83, "energies_along_the_limiting_hop_without_size_correction_eV": [0.0, 0.21, 0.61, 0.84, 0.66, 0.25, 0.0], "limiting_hop_bows_by_Å": 0.2}}, "ground_state": {"method": "r²SCAN", "program": "dft", "energy_above_hull_meV_per_atom": 0, "magnetic_order": "none"}, "notes_on_the_results": {"notes": ["For the lowest vacancy, the limiting saddle and the other saddle, DFT's energy is that of a structure which the potential relaxed and DFT didn't, since DFT's forces on it were already small.", "On the potential's vacancy and saddle, r²SCAN found forces of 0.06 eV/Å (rms), for which the change from relaxing, under 0.02 eV, was only estimated.", "Of 7 candidate hops, the potential has a finished band for 3. With no correction for the cell's size, it has the limiting hop's top at 0.84 eV. The lowest hop that this calculation left to the potential is one of 2.75 Å, with its top at 1.13 eV. Those with no finished band include one of 3.28 Å along ⟨110⟩, whose roughly relaxed middle lies at 1.43 eV.", "In the supercell the potential has 0.84 eV for the saddle that limits its own easiest path, and on the same structures, with no atom moved, a second potential, PET-OMat, has 0.87 eV."]}, "run_times": {"this_property": ["The learned potential PET-MAD, relaxations and nudged elastic bands for a vacancy's hops, then single points of the smaller cell in PET-OMat (79 atoms, at least 3 paths, minima and saddles relaxed again with 319 atoms): 78 s on 16 vCPUs (Intel Xeon).", "The learned potential PET-MAD, finite-difference Hessian to precondition DFT's steps, 3 runs (79 atoms): 49 to 61 s each on 4 vCPUs (Intel Xeon), summing to 2.8 min.", "r²SCAN single point, 3 runs (79 atoms, 1 k-point, charged cell): 19 to 24 s each on 4 vCPUs (AMD EPYC), summing to 63 s.", "Together these used 36 vCPU-minutes."]}}